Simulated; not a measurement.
{"formula": "MgCdMnTe3", "space_group": "P3m1", "property": "effective masses", "method": {"name": "r²SCAN+rVV10 without spin–orbit coupling or phonons, as the bare bands' conductivity masses, averaged over each edge's carriers at 300 K", "program": "The DFT code and BoltzTraP2 26.3.1", "known_error": "We have no test on magnets, whose masses depend strongly on the functional."}, "notes": ["A carrier's mass is the harmonic mean over directions.", "The distance to the next band is the least at one k-point, among the states within 0.1 eV of the edge.", "The masses are averaged over magnetic domains.", "Spin–orbit coupling on its heavy atoms can change the masses markedly.", "The moments are held in their order, which a real crystal may have lost at 300 K. Another order, even of nearly the same energy, can halve or double a heavy mass.", "The remaining notes are on the crystal's structure and ground state.", "A non-collinear magnetic order, of which none was calculated, may be lower.", "Without a U, the gap in r²SCAN+rVV10 of a compound with moments on an open d shell can be several times too narrow.", "With spin–orbit coupling a gap in r²SCAN+rVV10 is usually too narrow, so it needn't be nearer the real one than the gap without.", "r²SCAN+rVV10 can choose the wrong magnetic order, or give one to a crystal that really has none."], "caution": "The crystal's structure or ground state is in some doubt; see the notes after the results.", "values": {"electron_mass_mₑ": 1.5, "electron_masses_by_direction_mₑ": {"in the ab plane": 1.1, "along c": 8.3}, "electron_density_of_states_mass_mₑ": 1.7, "effective_density_of_conduction_states_at_300_K_per_cm3": 5.5e+19, "distance_to_the_next_conduction_band_of_its_spin_eV": 0.12, "hole_mass_mₑ": 0.85, "hole_masses_by_direction_mₑ": {"in the ab plane": 0.61, "along c": 4.6}, "hole_density_of_states_mass_mₑ": 1.7, "effective_density_of_valence_states_at_300_K_per_cm3": 5.4e+19, "distance_to_the_next_valence_band_of_its_spin_eV": 0.03}, "structure": {"cell": {"a": 4.539, "c": 11.095}, "sites": [["Mg", "1a", 0, 0, 0], ["Cd", "1b", "1/3", "2/3", 0.342], ["Mn", "1c", "2/3", "1/3", 0.6702], ["Te", "1a", 0, 0, 0.251], ["Te", "1b", "1/3", "2/3", 0.5963], ["Te", "1c", "2/3", "1/3", 0.9163]], "relaxed_in": "r²SCAN+rVV10", "starting_structure": "a calculated one, made by putting other elements into a structure from the Materials Project or the Crystallography Open Database and relaxing it with the learned potential PET-OMat"}, "ground_state": {"method": "r²SCAN+rVV10", "program": "dft", "energy_above_hull_meV_per_atom": 17, "magnetic_order": "antiferromagnetic"}, "notes_on_the_results": {"notes": ["The magnetic cell is twice as large as the crystal's primitive cell. That folds the bands, so the next band can be the same one, brought from another wavevector.", "The remaining notes are on the crystal's structure and ground state.", "In its magnetic order, a distortion strains the crystal by up to 0.2%, which is averaged out in the structure that is given."]}, "run_times": {"this_property": ["r²SCAN+rVV10 single point with band energies, 6 runs (12 atoms, 96 k-points, spin-polarised): from 20 s (bands at 45 k-points) to 70 s (bands at 320 k-points) on 16 vCPUs, summing to 5.3 min.", "BoltzTraP2, band interpolation and Boltzmann transport (12 atoms, 16 bands, 806 irreducible k-points): 40 s on 4 vCPUs (AMD EPYC).", "Together these used 88 vCPU-minutes."]}}